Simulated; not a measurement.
{"formula": "Rb2Al2Si3S10", "space_group": "Fdd2", "property": "electric field gradients and quadrupole couplings", "method": {"name": "r²SCAN+rVV10", "program": "dft", "known_error": "In our tests on 74 crystals, 83 quadrupole couplings of various elements lay typically 10% from the measured ones, and within 25% four times in five, though small ones can be far off."}, "notes": ["The gradients are for atoms at rest. Vzz is the tensor's principal value of largest size. A coupling is the size of eQVzz/h, for the isotope's tabulated quadrupole moment Q (Stone, IAEA, INDC(NDS)-0833, 2021). A site's number counts its element's sites in the structure's order.", "The remaining notes are on the crystal's structure and ground state.", "The gap in r²SCAN+rVV10 is typically 20 to 30% too narrow, by our tests."], "caution": "Some of these results are doubtful; see the notes after them.", "values": {"sites": {"Rb": {"Vzz_1e21_V_per_m2": 1.64, "asymmetry": 0.19, "isotope": "87Rb", "quadrupole_coupling_size_MHz": 5.31, "highest_NQR_line_MHz": 2.67}, "Al": {"Vzz_1e21_V_per_m2": 1.08, "asymmetry": 0.36, "Vzz_axis": "at 60° to its shortest bond (to S)", "isotope": "27Al", "quadrupole_coupling_size_MHz": 3.81, "highest_NQR_line_MHz": 1.12}, "Si1": {"Vzz_1e21_V_per_m2": -1.81, "asymmetry": 0.2}, "Si2": {"Vzz_1e21_V_per_m2": 1.03, "asymmetry": 0.91}, "S1": {"Vzz_1e21_V_per_m2": -13.0, "asymmetry": 0.87, "isotope": "33S", "quadrupole_coupling_size_MHz": 21.7, "highest_NQR_line_MHz": 12.2}, "S2": {"Vzz_1e21_V_per_m2": 9.85, "asymmetry": 0.83, "isotope": "33S", "quadrupole_coupling_size_MHz": 16.5, "highest_NQR_line_MHz": 9.17}, "S3": {"Vzz_1e21_V_per_m2": 10.7, "asymmetry": 0.86, "isotope": "33S", "quadrupole_coupling_size_MHz": 17.9, "highest_NQR_line_MHz": 10.0}, "S4": {"Vzz_1e21_V_per_m2": 12.0, "asymmetry": 0.82, "isotope": "33S", "quadrupole_coupling_size_MHz": 20.2, "highest_NQR_line_MHz": 11.2}, "S5": {"Vzz_1e21_V_per_m2": 10.8, "asymmetry": 0.89, "isotope": "33S", "quadrupole_coupling_size_MHz": 18.1, "highest_NQR_line_MHz": 10.2}}}, "structure": {"cell": {"a": 20.389, "b": 22.628, "c": 7.513}, "sites": [["Rb", "16b", 0.0529, 0.1852, 0], ["Al", "16b", 0.0418, 0.0878, 0.4865], ["Si", "8a", 0, 0, 0.8738], ["Si", "16b", 0.1037, 0.4648, 0.7494], ["S", "16b", 0.0514, 0.4327, 0.519], ["S", "16b", 0.0461, 0.1888, 0.4759], ["S", "16b", 0.0679, 0.4201, 0.9744], ["S", "16b", 0.0748, 0.0511, 0.7507], ["S", "16b", 0.1064, 0.0581, 0.261]], "relaxed_in": "r²SCAN+rVV10", "starting_structure": "a guess, made by putting other elements into another crystal's structure, and relaxing or resizing it with learned potentials"}, "ground_state": {"method": "r²SCAN+rVV10", "program": "dft", "energy_above_hull_meV_per_atom": 22, "magnetic_order": "none"}, "notes_on_the_results": {"notes": ["By Löwdin's projections, Al's p orbital along the axis of Vzz holds 0.51 electrons, and the two across it 0.55 each on average. These counts move charge from anions to cations, so they compare only between sites with like neighbours, and to about 0.03 electron. In our tests an imbalance of under 0.2 electron followed the gradient poorly.", "Where the asymmetry is near 1, Vzz's sign and axis say little."]}, "run_times": {"this_property": ["r²SCAN+rVV10 single point with electric field gradients (34 atoms, 48 k-points): 67 s on 16 vCPUs (Intel Xeon).", "r²SCAN+rVV10 single point (34 atoms, 48 k-points): 30 s on 16 vCPUs (AMD EPYC).", "Together these used 26 vCPU-minutes."]}}